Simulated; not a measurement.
{"series": "Gases splitting across Si–OH in amorphous SiO₂ with one OH group to six Si", "what_changes": "the gas", "about": "These values are gathered from the members' own records, and the series may have further members that aren't given here. A pair of members is compared in the methods that have both. The methods disagree on it if two put it in opposite orders, each by more than any stated margin, and it's otherwise too close to tell if one is within that margin. Signs are counted likewise. A percentage is null where the mean size is within the margin. Agreement between methods doesn't show that they're right.", "quantities": [{"quantity": "the lowest top over the free gas, in eV", "methods_and_checks": ["Plane-wave PAW DFT in VASP 6.6.1, at Γ, in periodic amorphous cells with no surface, which a learned potential quenched or annealed and DFT relaxed. The learned potential PET-MAD searched the bonds, and r²SCAN+rVV10 repeated a few. The other methods are single points at its structures. A molecule H–Y splits across a bond M–X, to give M–Y and X–H. It reacts, with no second one to help it, and energies have no zero-point term. A top is a path's highest saddle, and its barrier counts from the lowest minimum found before it, inside the film. A lowest value is among the few bonds that DFT repeated, and a typical one is a mean over about three near the potential's median. Energies over the free gas include the strain of making room in a cell of fixed volume, which a surface would spare, and which can outweigh the bonds' own energies in a dense film or for a large molecule. At a metal, Y usually ends among several cations, of which M is only one and needn't be the nearest, so a film's different bonds can give much the same products. In a silicate X may have no second Si, so that the reaction there cuts no bridge between two Si. These reactions missed our thin check against measurements: the lowest energies of reaction were about 1.1 eV (530%) too low, the measured ones lay between our lowest and typical ones, and one of three orders was wrong. In small molecules all four functionals put such tops about 0.2 eV (15%) under CCSD(T)'s, so their agreement doesn't bound the error. A typical value is also unsure by about 0.2 eV (11 to 27%), from the choice of bonds. In films with a metal, a harder search moved values by up to 0.4 eV (about half their size), and a large molecule's typical ones by far more."], "members": [{"member": "H₂", "r²SCAN+rVV10": 2.19, "r²SCAN": 2.28, "rev-vdW-DF2": 2.1, "PBE0-D3(BJ)": 2.14}, {"member": "NH₃", "r²SCAN+rVV10": 0.81, "r²SCAN": 1.06, "rev-vdW-DF2": 0.84, "PBE0-D3(BJ)": 0.84}, {"member": "H₂O", "r²SCAN+rVV10": 0.61, "r²SCAN": 0.81, "rev-vdW-DF2": 0.62, "PBE0-D3(BJ)": 0.75}, {"member": "CH₃OH", "r²SCAN+rVV10": 0.43, "r²SCAN": 0.82, "rev-vdW-DF2": 0.42, "PBE0-D3(BJ)": 0.59}, {"member": "HF", "r²SCAN+rVV10": 0.3, "r²SCAN": 0.44, "rev-vdW-DF2": 0.35, "PBE0-D3(BJ)": 0.47}, {"member": "H₂S", "r²SCAN+rVV10": 1.23, "r²SCAN": 1.57, "rev-vdW-DF2": 1.2, "PBE0-D3(BJ)": 1.24}, {"member": "HCl", "r²SCAN+rVV10": 0.59, "r²SCAN": 0.88, "rev-vdW-DF2": 0.62, "PBE0-D3(BJ)": 0.67}, {"member": "HBr", "r²SCAN+rVV10": 0.59, "r²SCAN": 0.93, "rev-vdW-DF2": 0.62, "PBE0-D3(BJ)": 0.57}], "agreement": {"margin": 0.1, "all methods": {"on_each_member's_sign": {"agree": 8, "disagree": 0}, "on_each_pair's_order": {"agree": 19, "disagree": 1, "too_close_to_tell": 8}}, "r²SCAN against r²SCAN+rVV10": {"on_each_member's_sign": {"agree": 8, "disagree": 0}, "on_each_pair's_order": {"agree": 23, "disagree": 0, "too_close_to_tell": 5}, "mean_difference": 0.255, "mean_absolute_difference_as_percent_of_the_mean_size": 30.2, "mean_absolute_difference_in_changes_between_members_as_percent_of_their_mean_size": 19.9}, "rev-vdW-DF2 against r²SCAN+rVV10": {"on_each_member's_sign": {"agree": 8, "disagree": 0}, "on_each_pair's_order": {"agree": 24, "disagree": 0, "too_close_to_tell": 4}, "mean_difference": 0.0025, "mean_absolute_difference_as_percent_of_the_mean_size": 4.1, "mean_absolute_difference_in_changes_between_members_as_percent_of_their_mean_size": 7.9}, "PBE0-D3(BJ) against r²SCAN+rVV10": {"on_each_member's_sign": {"agree": 8, "disagree": 0}, "on_each_pair's_order": {"agree": 21, "disagree": 0, "too_close_to_tell": 7}, "mean_difference": 0.065, "mean_absolute_difference_as_percent_of_the_mean_size": 9.8, "mean_absolute_difference_in_changes_between_members_as_percent_of_their_mean_size": 16.1}}}, {"quantity": "the barrier at the bond with the lowest top, in eV", "methods_and_checks": ["Plane-wave PAW DFT in VASP 6.6.1, at Γ, in periodic amorphous cells with no surface, which a learned potential quenched or annealed and DFT relaxed. The learned potential PET-MAD searched the bonds, and r²SCAN+rVV10 repeated a few. The other methods are single points at its structures. A molecule H–Y splits across a bond M–X, to give M–Y and X–H. It reacts, with no second one to help it, and energies have no zero-point term. A top is a path's highest saddle, and its barrier counts from the lowest minimum found before it, inside the film. A lowest value is among the few bonds that DFT repeated, and a typical one is a mean over about three near the potential's median. Energies over the free gas include the strain of making room in a cell of fixed volume, which a surface would spare, and which can outweigh the bonds' own energies in a dense film or for a large molecule. At a metal, Y usually ends among several cations, of which M is only one and needn't be the nearest, so a film's different bonds can give much the same products. In a silicate X may have no second Si, so that the reaction there cuts no bridge between two Si. These reactions missed our thin check against measurements: the lowest energies of reaction were about 1.1 eV (530%) too low, the measured ones lay between our lowest and typical ones, and one of three orders was wrong. In small molecules all four functionals put such tops about 0.2 eV (15%) under CCSD(T)'s, so their agreement doesn't bound the error. A typical value is also unsure by about 0.2 eV (11 to 27%), from the choice of bonds. In films with a metal, a harder search moved values by up to 0.4 eV (about half their size), and a large molecule's typical ones by far more."], "members": [{"member": "H₂", "r²SCAN+rVV10": 2.15, "r²SCAN": 2.16, "rev-vdW-DF2": 2.04, "PBE0-D3(BJ)": 2.14}, {"member": "NH₃", "r²SCAN+rVV10": 1.4, "r²SCAN": 1.42, "rev-vdW-DF2": 1.37, "PBE0-D3(BJ)": 1.38}, {"member": "H₂O", "r²SCAN+rVV10": 1.45, "r²SCAN": 1.47, "rev-vdW-DF2": 1.45, "PBE0-D3(BJ)": 1.51}, {"member": "CH₃OH", "r²SCAN+rVV10": 1.04, "r²SCAN": 1.06, "rev-vdW-DF2": 0.92, "PBE0-D3(BJ)": 1.11}, {"member": "HF", "r²SCAN+rVV10": 0.93, "r²SCAN": 0.93, "rev-vdW-DF2": 0.85, "PBE0-D3(BJ)": 0.97}, {"member": "H₂S", "r²SCAN+rVV10": 1.66, "r²SCAN": 1.68, "rev-vdW-DF2": 1.53, "PBE0-D3(BJ)": 1.67}, {"member": "HCl", "r²SCAN+rVV10": 0.91, "r²SCAN": 0.92, "rev-vdW-DF2": 0.87, "PBE0-D3(BJ)": 0.93}, {"member": "HBr", "r²SCAN+rVV10": 0.78, "r²SCAN": 0.79, "rev-vdW-DF2": 0.71, "PBE0-D3(BJ)": 0.74}], "agreement": {"margin": 0.1, "all methods": {"on_each_member's_sign": {"agree": 8, "disagree": 0}, "on_each_pair's_order": {"agree": 23, "disagree": 0, "too_close_to_tell": 5}}, "r²SCAN against r²SCAN+rVV10": {"on_each_member's_sign": {"agree": 8, "disagree": 0}, "on_each_pair's_order": {"agree": 26, "disagree": 0, "too_close_to_tell": 2}, "mean_difference": 0.0138, "mean_absolute_difference_as_percent_of_the_mean_size": 1.1, "mean_absolute_difference_in_changes_between_members_as_percent_of_their_mean_size": 1.5}, "rev-vdW-DF2 against r²SCAN+rVV10": {"on_each_member's_sign": {"agree": 8, "disagree": 0}, "on_each_pair's_order": {"agree": 23, "disagree": 0, "too_close_to_tell": 5}, "mean_difference": -0.0725, "mean_absolute_difference_as_percent_of_the_mean_size": 5.6, "mean_absolute_difference_in_changes_between_members_as_percent_of_their_mean_size": 10.4}, "PBE0-D3(BJ) against r²SCAN+rVV10": {"on_each_member's_sign": {"agree": 8, "disagree": 0}, "on_each_pair's_order": {"agree": 26, "disagree": 0, "too_close_to_tell": 2}, "mean_difference": 0.0163, "mean_absolute_difference_as_percent_of_the_mean_size": 2.6, "mean_absolute_difference_in_changes_between_members_as_percent_of_their_mean_size": 8.7}}}, {"quantity": "the lowest energy of reaction, in eV", "methods_and_checks": ["Plane-wave PAW DFT in VASP 6.6.1, at Γ, in periodic amorphous cells with no surface, which a learned potential quenched or annealed and DFT relaxed. The learned potential PET-MAD searched the bonds, and r²SCAN+rVV10 repeated a few. The other methods are single points at its structures. A molecule H–Y splits across a bond M–X, to give M–Y and X–H. It reacts, with no second one to help it, and energies have no zero-point term. A top is a path's highest saddle, and its barrier counts from the lowest minimum found before it, inside the film. A lowest value is among the few bonds that DFT repeated, and a typical one is a mean over about three near the potential's median. Energies over the free gas include the strain of making room in a cell of fixed volume, which a surface would spare, and which can outweigh the bonds' own energies in a dense film or for a large molecule. At a metal, Y usually ends among several cations, of which M is only one and needn't be the nearest, so a film's different bonds can give much the same products. In a silicate X may have no second Si, so that the reaction there cuts no bridge between two Si. These reactions missed our thin check against measurements: the lowest energies of reaction were about 1.1 eV (530%) too low, the measured ones lay between our lowest and typical ones, and one of three orders was wrong. In small molecules all four functionals put such tops about 0.2 eV (15%) under CCSD(T)'s, so their agreement doesn't bound the error. A typical value is also unsure by about 0.2 eV (11 to 27%), from the choice of bonds. In films with a metal, a harder search moved values by up to 0.4 eV (about half their size), and a large molecule's typical ones by far more."], "members": [{"member": "H₂", "r²SCAN+rVV10": 1.03, "r²SCAN": 0.93, "rev-vdW-DF2": 0.87, "PBE0-D3(BJ)": 0.84}, {"member": "NH₃", "r²SCAN+rVV10": 0.41, "r²SCAN": 0.46, "rev-vdW-DF2": 0.35, "PBE0-D3(BJ)": 0.32}, {"member": "H₂O", "note": "This is an exchange, so its energy is only that of the film's ending in another form.", "r²SCAN+rVV10": -0.05, "r²SCAN": -0.06, "rev-vdW-DF2": -0.08, "PBE0-D3(BJ)": -0.07}, {"member": "CH₃OH", "r²SCAN+rVV10": -0.18, "r²SCAN": 0.0, "rev-vdW-DF2": -0.19, "PBE0-D3(BJ)": -0.17}, {"member": "HF", "r²SCAN+rVV10": -0.38, "r²SCAN": -0.43, "rev-vdW-DF2": -0.34, "PBE0-D3(BJ)": -0.33}, {"member": "H₂S", "r²SCAN+rVV10": 0.53, "r²SCAN": 0.65, "rev-vdW-DF2": 0.45, "PBE0-D3(BJ)": 0.4}, {"member": "HCl", "r²SCAN+rVV10": 0.14, "r²SCAN": 0.21, "rev-vdW-DF2": 0.11, "PBE0-D3(BJ)": 0.06}, {"member": "HBr", "r²SCAN+rVV10": 0.18, "r²SCAN": 0.3, "rev-vdW-DF2": 0.12, "PBE0-D3(BJ)": 0.06}], "agreement": {"margin": 0.1, "all methods": {"on_each_member's_sign": {"agree": 4, "disagree": 0, "too_close_to_tell": 4}, "on_each_pair's_order": {"agree": 25, "disagree": 0, "too_close_to_tell": 3}}, "r²SCAN against r²SCAN+rVV10": {"on_each_member's_sign": {"agree": 6, "disagree": 0, "too_close_to_tell": 2}, "on_each_pair's_order": {"agree": 26, "disagree": 0, "too_close_to_tell": 2}, "mean_difference": 0.0475, "mean_absolute_difference_as_percent_of_the_mean_size": 24.1, "mean_absolute_difference_in_changes_between_members_as_percent_of_their_mean_size": 21.7}, "rev-vdW-DF2 against r²SCAN+rVV10": {"on_each_member's_sign": {"agree": 7, "disagree": 0, "too_close_to_tell": 1}, "on_each_pair's_order": {"agree": 26, "disagree": 0, "too_close_to_tell": 2}, "mean_difference": -0.0488, "mean_absolute_difference_as_percent_of_the_mean_size": 16.2, "mean_absolute_difference_in_changes_between_members_as_percent_of_their_mean_size": 12.6}, "PBE0-D3(BJ) against r²SCAN+rVV10": {"on_each_member's_sign": {"agree": 5, "disagree": 0, "too_close_to_tell": 3}, "on_each_pair's_order": {"agree": 25, "disagree": 0, "too_close_to_tell": 3}, "mean_difference": -0.0713, "mean_absolute_difference_as_percent_of_the_mean_size": 23.8, "mean_absolute_difference_in_changes_between_members_as_percent_of_their_mean_size": 18.1}}}, {"quantity": "a typical top over the free gas, in eV", "methods_and_checks": ["Plane-wave PAW DFT in VASP 6.6.1, at Γ, in periodic amorphous cells with no surface, which a learned potential quenched or annealed and DFT relaxed. The learned potential PET-MAD searched the bonds, and r²SCAN+rVV10 repeated a few. The other methods are single points at its structures. A molecule H–Y splits across a bond M–X, to give M–Y and X–H. It reacts, with no second one to help it, and energies have no zero-point term. A top is a path's highest saddle, and its barrier counts from the lowest minimum found before it, inside the film. A lowest value is among the few bonds that DFT repeated, and a typical one is a mean over about three near the potential's median. Energies over the free gas include the strain of making room in a cell of fixed volume, which a surface would spare, and which can outweigh the bonds' own energies in a dense film or for a large molecule. At a metal, Y usually ends among several cations, of which M is only one and needn't be the nearest, so a film's different bonds can give much the same products. In a silicate X may have no second Si, so that the reaction there cuts no bridge between two Si. These reactions missed our thin check against measurements: the lowest energies of reaction were about 1.1 eV (530%) too low, the measured ones lay between our lowest and typical ones, and one of three orders was wrong. In small molecules all four functionals put such tops about 0.2 eV (15%) under CCSD(T)'s, so their agreement doesn't bound the error. A typical value is also unsure by about 0.2 eV (11 to 27%), from the choice of bonds. In films with a metal, a harder search moved values by up to 0.4 eV (about half their size), and a large molecule's typical ones by far more."], "members": [{"member": "H₂", "note": "It's over 3 bonds.", "r²SCAN+rVV10": 2.31, "r²SCAN": 2.41, "rev-vdW-DF2": 2.22, "PBE0-D3(BJ)": 2.27}, {"member": "NH₃", "note": "It's over 3 bonds.", "r²SCAN+rVV10": 1.23, "r²SCAN": 1.46, "rev-vdW-DF2": 1.21, "PBE0-D3(BJ)": 1.26}, {"member": "H₂O", "note": "It's over 3 bonds.", "r²SCAN+rVV10": 0.88, "r²SCAN": 1.08, "rev-vdW-DF2": 0.91, "PBE0-D3(BJ)": 0.98}, {"member": "CH₃OH", "note": "It's over 3 bonds. A doubt at one of them: The path's stretches weren't all joined by saddles' own descents, so it may have a further hump.", "r²SCAN+rVV10": 1.0, "r²SCAN": 1.39, "rev-vdW-DF2": 1.05, "PBE0-D3(BJ)": 1.13}, {"member": "HF", "note": "It's over 3 bonds. A doubt at one of them: The path's stretches weren't all joined by saddles' own descents, so it may have a further hump.", "r²SCAN+rVV10": 0.59, "r²SCAN": 0.73, "rev-vdW-DF2": 0.61, "PBE0-D3(BJ)": 0.75}, {"member": "H₂S", "note": "It's over 3 bonds. A doubt at one of them: The path's stretches weren't all joined by saddles' own descents, so it may have a further hump.", "r²SCAN+rVV10": 1.5, "r²SCAN": 1.84, "rev-vdW-DF2": 1.35, "PBE0-D3(BJ)": 1.5}, {"member": "HCl", "note": "It's over 3 bonds.", "r²SCAN+rVV10": 0.94, "r²SCAN": 1.22, "rev-vdW-DF2": 0.94, "PBE0-D3(BJ)": 0.98}, {"member": "HBr", "note": "It's over 3 bonds. A doubt at one of them: With the gas taken from the path's start, the film relaxes to a form 0.10 eV over its first, so energies over the bare film may be too high by as much, and the barrier off by as much. The path's stretches weren't all joined by saddles' own descents, so it may have a further hump. A doubt at one of them: The path's stretches weren't all joined by saddles' own descents, so it may have a further hump.", "r²SCAN+rVV10": 0.97, "r²SCAN": 1.32, "rev-vdW-DF2": 1.02, "PBE0-D3(BJ)": 0.99}], "agreement": {"margin": 0.1, "all methods": {"on_each_member's_sign": {"agree": 8, "disagree": 0}, "on_each_pair's_order": {"agree": 22, "disagree": 0, "too_close_to_tell": 6}}, "r²SCAN against r²SCAN+rVV10": {"on_each_member's_sign": {"agree": 8, "disagree": 0}, "on_each_pair's_order": {"agree": 22, "disagree": 0, "too_close_to_tell": 6}, "mean_difference": 0.254, "mean_absolute_difference_as_percent_of_the_mean_size": 21.5, "mean_absolute_difference_in_changes_between_members_as_percent_of_their_mean_size": 22.1}, "rev-vdW-DF2 against r²SCAN+rVV10": {"on_each_member's_sign": {"agree": 8, "disagree": 0}, "on_each_pair's_order": {"agree": 23, "disagree": 0, "too_close_to_tell": 5}, "mean_difference": -0.0137, "mean_absolute_difference_as_percent_of_the_mean_size": 4.4, "mean_absolute_difference_in_changes_between_members_as_percent_of_their_mean_size": 14.2}, "PBE0-D3(BJ) against r²SCAN+rVV10": {"on_each_member's_sign": {"agree": 8, "disagree": 0}, "on_each_pair's_order": {"agree": 23, "disagree": 0, "too_close_to_tell": 5}, "mean_difference": 0.055, "mean_absolute_difference_as_percent_of_the_mean_size": 5.5, "mean_absolute_difference_in_changes_between_members_as_percent_of_their_mean_size": 14.3}}}, {"quantity": "a typical barrier, in eV", "methods_and_checks": ["Plane-wave PAW DFT in VASP 6.6.1, at Γ, in periodic amorphous cells with no surface, which a learned potential quenched or annealed and DFT relaxed. The learned potential PET-MAD searched the bonds, and r²SCAN+rVV10 repeated a few. The other methods are single points at its structures. A molecule H–Y splits across a bond M–X, to give M–Y and X–H. It reacts, with no second one to help it, and energies have no zero-point term. A top is a path's highest saddle, and its barrier counts from the lowest minimum found before it, inside the film. A lowest value is among the few bonds that DFT repeated, and a typical one is a mean over about three near the potential's median. Energies over the free gas include the strain of making room in a cell of fixed volume, which a surface would spare, and which can outweigh the bonds' own energies in a dense film or for a large molecule. At a metal, Y usually ends among several cations, of which M is only one and needn't be the nearest, so a film's different bonds can give much the same products. In a silicate X may have no second Si, so that the reaction there cuts no bridge between two Si. These reactions missed our thin check against measurements: the lowest energies of reaction were about 1.1 eV (530%) too low, the measured ones lay between our lowest and typical ones, and one of three orders was wrong. In small molecules all four functionals put such tops about 0.2 eV (15%) under CCSD(T)'s, so their agreement doesn't bound the error. A typical value is also unsure by about 0.2 eV (11 to 27%), from the choice of bonds. In films with a metal, a harder search moved values by up to 0.4 eV (about half their size), and a large molecule's typical ones by far more."], "members": [{"member": "H₂", "note": "It's over 3 bonds.", "r²SCAN+rVV10": 2.29, "r²SCAN": 2.31, "rev-vdW-DF2": 2.19, "PBE0-D3(BJ)": 2.28}, {"member": "NH₃", "note": "It's over 3 bonds.", "r²SCAN+rVV10": 1.63, "r²SCAN": 1.63, "rev-vdW-DF2": 1.57, "PBE0-D3(BJ)": 1.6}, {"member": "H₂O", "note": "It's over 3 bonds.", "r²SCAN+rVV10": 1.32, "r²SCAN": 1.32, "rev-vdW-DF2": 1.31, "PBE0-D3(BJ)": 1.32}, {"member": "CH₃OH", "note": "It's over 3 bonds. A doubt at one of them: The path's stretches weren't all joined by saddles' own descents, so it may have a further hump.", "r²SCAN+rVV10": 1.49, "r²SCAN": 1.5, "rev-vdW-DF2": 1.39, "PBE0-D3(BJ)": 1.5}, {"member": "HF", "note": "It's over 3 bonds. A doubt at one of them: The path's stretches weren't all joined by saddles' own descents, so it may have a further hump.", "r²SCAN+rVV10": 1.14, "r²SCAN": 1.15, "rev-vdW-DF2": 1.07, "PBE0-D3(BJ)": 1.2}, {"member": "H₂S", "note": "It's over 3 bonds. A doubt at one of them: The path's stretches weren't all joined by saddles' own descents, so it may have a further hump.", "r²SCAN+rVV10": 1.92, "r²SCAN": 1.94, "rev-vdW-DF2": 1.7, "PBE0-D3(BJ)": 1.92}, {"member": "HCl", "note": "It's over 3 bonds.", "r²SCAN+rVV10": 1.29, "r²SCAN": 1.31, "rev-vdW-DF2": 1.24, "PBE0-D3(BJ)": 1.3}, {"member": "HBr", "note": "It's over 3 bonds. A doubt at one of them: With the gas taken from the path's start, the film relaxes to a form 0.10 eV over its first, so energies over the bare film may be too high by as much, and the barrier off by as much. The path's stretches weren't all joined by saddles' own descents, so it may have a further hump. A doubt at one of them: The path's stretches weren't all joined by saddles' own descents, so it may have a further hump.", "r²SCAN+rVV10": 0.98, "r²SCAN": 1.0, "rev-vdW-DF2": 0.99, "PBE0-D3(BJ)": 0.98}], "agreement": {"margin": 0.1, "all methods": {"on_each_member's_sign": {"agree": 8, "disagree": 0}, "on_each_pair's_order": {"agree": 23, "disagree": 0, "too_close_to_tell": 5}}, "r²SCAN against r²SCAN+rVV10": {"on_each_member's_sign": {"agree": 8, "disagree": 0}, "on_each_pair's_order": {"agree": 27, "disagree": 0, "too_close_to_tell": 1}, "mean_difference": 0.0125, "mean_absolute_difference_as_percent_of_the_mean_size": 0.8, "mean_absolute_difference_in_changes_between_members_as_percent_of_their_mean_size": 2.0}, "rev-vdW-DF2 against r²SCAN+rVV10": {"on_each_member's_sign": {"agree": 8, "disagree": 0}, "on_each_pair's_order": {"agree": 25, "disagree": 0, "too_close_to_tell": 3}, "mean_difference": -0.075, "mean_absolute_difference_as_percent_of_the_mean_size": 5.1, "mean_absolute_difference_in_changes_between_members_as_percent_of_their_mean_size": 15.6}, "PBE0-D3(BJ) against r²SCAN+rVV10": {"on_each_member's_sign": {"agree": 8, "disagree": 0}, "on_each_pair's_order": {"agree": 25, "disagree": 0, "too_close_to_tell": 3}, "mean_difference": 0.005, "mean_absolute_difference_as_percent_of_the_mean_size": 1.0, "mean_absolute_difference_in_changes_between_members_as_percent_of_their_mean_size": 5.3}}}, {"quantity": "a typical energy of reaction, in eV", "methods_and_checks": ["Plane-wave PAW DFT in VASP 6.6.1, at Γ, in periodic amorphous cells with no surface, which a learned potential quenched or annealed and DFT relaxed. The learned potential PET-MAD searched the bonds, and r²SCAN+rVV10 repeated a few. The other methods are single points at its structures. A molecule H–Y splits across a bond M–X, to give M–Y and X–H. It reacts, with no second one to help it, and energies have no zero-point term. A top is a path's highest saddle, and its barrier counts from the lowest minimum found before it, inside the film. A lowest value is among the few bonds that DFT repeated, and a typical one is a mean over about three near the potential's median. Energies over the free gas include the strain of making room in a cell of fixed volume, which a surface would spare, and which can outweigh the bonds' own energies in a dense film or for a large molecule. At a metal, Y usually ends among several cations, of which M is only one and needn't be the nearest, so a film's different bonds can give much the same products. In a silicate X may have no second Si, so that the reaction there cuts no bridge between two Si. These reactions missed our thin check against measurements: the lowest energies of reaction were about 1.1 eV (530%) too low, the measured ones lay between our lowest and typical ones, and one of three orders was wrong. In small molecules all four functionals put such tops about 0.2 eV (15%) under CCSD(T)'s, so their agreement doesn't bound the error. A typical value is also unsure by about 0.2 eV (11 to 27%), from the choice of bonds. In films with a metal, a harder search moved values by up to 0.4 eV (about half their size), and a large molecule's typical ones by far more."], "members": [{"member": "H₂", "note": "It's over 3 bonds.", "r²SCAN+rVV10": 1.22, "r²SCAN": 1.12, "rev-vdW-DF2": 1.1, "PBE0-D3(BJ)": 1.04}, {"member": "NH₃", "note": "It's over 3 bonds.", "r²SCAN+rVV10": 0.48, "r²SCAN": 0.53, "rev-vdW-DF2": 0.44, "PBE0-D3(BJ)": 0.41}, {"member": "H₂O", "note": "It's over 3 bonds. This is an exchange, so its energy is only that of the film's ending in another form.", "r²SCAN+rVV10": 0.0, "r²SCAN": 0.0, "rev-vdW-DF2": 0.0, "PBE0-D3(BJ)": -0.01}, {"member": "CH₃OH", "note": "It's over 3 bonds.", "r²SCAN+rVV10": 0.1, "r²SCAN": 0.27, "rev-vdW-DF2": 0.14, "PBE0-D3(BJ)": 0.08}, {"member": "HF", "note": "It's over 3 bonds.", "r²SCAN+rVV10": -0.28, "r²SCAN": -0.33, "rev-vdW-DF2": -0.23, "PBE0-D3(BJ)": -0.25}, {"member": "H₂S", "note": "It's over 3 bonds.", "r²SCAN+rVV10": 0.72, "r²SCAN": 0.85, "rev-vdW-DF2": 0.59, "PBE0-D3(BJ)": 0.57}, {"member": "HCl", "note": "It's over 3 bonds.", "r²SCAN+rVV10": 0.33, "r²SCAN": 0.41, "rev-vdW-DF2": 0.31, "PBE0-D3(BJ)": 0.25}, {"member": "HBr", "note": "It's over 3 bonds. A doubt at one of them: With the gas taken from the path's start, the film relaxes to a form 0.10 eV over its first, so energies over the bare film may be too high by as much, and the barrier off by as much.", "r²SCAN+rVV10": 0.53, "r²SCAN": 0.67, "rev-vdW-DF2": 0.53, "PBE0-D3(BJ)": 0.42}], "agreement": {"margin": 0.1, "all methods": {"on_each_member's_sign": {"agree": 6, "disagree": 0, "too_close_to_tell": 2}, "on_each_pair's_order": {"agree": 25, "disagree": 0, "too_close_to_tell": 3}}, "r²SCAN against r²SCAN+rVV10": {"on_each_member's_sign": {"agree": 6, "disagree": 0, "too_close_to_tell": 2}, "on_each_pair's_order": {"agree": 26, "disagree": 0, "too_close_to_tell": 2}, "mean_difference": 0.0525, "mean_absolute_difference_as_percent_of_the_mean_size": 19.7, "mean_absolute_difference_in_changes_between_members_as_percent_of_their_mean_size": 21.0}, "rev-vdW-DF2 against r²SCAN+rVV10": {"on_each_member's_sign": {"agree": 6, "disagree": 0, "too_close_to_tell": 2}, "on_each_pair's_order": {"agree": 25, "disagree": 0, "too_close_to_tell": 3}, "mean_difference": -0.0275, "mean_absolute_difference_as_percent_of_the_mean_size": 10.9, "mean_absolute_difference_in_changes_between_members_as_percent_of_their_mean_size": 14.2}, "PBE0-D3(BJ) against r²SCAN+rVV10": {"on_each_member's_sign": {"agree": 6, "disagree": 0, "too_close_to_tell": 2}, "on_each_pair's_order": {"agree": 26, "disagree": 0, "too_close_to_tell": 2}, "mean_difference": -0.0737, "mean_absolute_difference_as_percent_of_the_mean_size": 17.8, "mean_absolute_difference_in_changes_between_members_as_percent_of_their_mean_size": 15.8}}}]}